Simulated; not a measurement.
{"molecule": "W(NtBu)", "what": "How (tert-butylimido)tungsten ionises, takes up an electron and breaks into ions, in the gas", "formula": "C4H9NW", "ligands": {"NtBu": "tert-butylimido"}, "about": "Each species is calculated as one molecule in vacuum, in its lowest form found. Molecules are chosen to fill series, and some have never been made.", "series": ["The ions of M(NtBu), in the gas", "The ions of WX (X doubly bound), in the gas", "The ions of W(NtBu)(NMe2)ₙ, in the gas", "Ions by the loss of NtBu from M(NtBu), in the gas", "Ions by the loss of X from WX (X doubly bound), in the gas", "Ions by the loss of NtBu from W(NtBu)(NMe2)ₙ, in the gas"], "method": {"program": "PySCF 2.15.1, with density fitting. Our own code converges most of its orbitals, by direct minimisation, moves the atoms, and does some of its sums in a faster order.", "structures": "Relaxed in ωB97X-D3(BJ) and def2-TZVP (def2-SVP on C and H past 12 atoms), with core potentials beyond Kr, and with diffuse s and p functions for an anion. Differences of its forces gave the harmonic vibrations. Hirshfeld's charges and spins rest on spherical, spin-restricted Hartree–Fock atoms in their ground configurations, with fractional fillings.", "search": "A neutral's shapes, conformers and spins were searched with the learned potential OrbMol-v2, and then with DFT. Each ion was relaxed in its likely spins, first in def2-SVP, from the neutral's structure, from forms that the potential proposed and, with up to 8 atoms, from stretched and bent ones. It's the lowest form that any start reached, even if its bonds changed. Other isomers weren't searched for, and may lie lower.", "energies": "Differences of single points on those structures, with all electrons and scalar relativity (X2C), in x2c-TZVPPall with diffuse s, p and d functions (on H, x2c-TZVPall with a diffuse s). Each electronic state is the lowest found in ωB97X-D3(BJ), and the other methods start from it. Open shells are unrestricted, and so is a singlet where that was found to lower it. The main method is ωB97M-V, whose VV10 term is added after convergence, and B2GP-PLYP is a double hybrid. Each species has the spin that is lowest in ωB97M-V, unless all three other functionals put another lower. PBE0, and r²SCAN more so, tend to spread a hole or an extra electron too widely, which makes such ions too stable. An anion counts only if it holds its electron, in ωB97M-V and at its own structure, since the energy of one that doesn't depends on the basis.", "CCSD(T)": "On BHandHLYP's determinant of the same state, in x2c-QZVPPall with diffuse s to f functions (on H, x2c-TZVPPall with diffuse s and p). The empty orbitals are cut to the natural ones with fillings over about 10⁻⁴, and MP2 adds the rest. The valence is correlated, with the outer core of groups 1 to 12 and the filled d shell of groups 13 and 14. It isn't extrapolated to a complete basis.", "shared_terms": "Every method's value includes the same spin–orbit shift, from two-component X2C with Boettger's screening, in a split-valence basis, with 30% exact and 70% non-collinear Slater exchange, whose spin part is scaled where a transition metal's spin would otherwise change. In tests that scaling itself lowered a state by up to 0.14 eV (2% of an ionisation energy), and which states had it isn't recorded. The shift can also miss much of a degenerate level's lowering, which matters most in small radicals of heavy metals. Adiabatic values and thresholds are for 0 K, with the same unscaled zero-point energies. Vertical ones have none. An affinity is positive where the anion lies below the neutral."}, "checks_against_measurements": ["On 24 measured vertical ionisation energies of transition metals' compounds (d⁰ and d¹⁰ halides and oxides, metallocenes and two carbonyls), ωB97M-V is off by a mean of 0.22 eV (2.3%), which passes the limit of 5% that was set beforehand, as do its trends. It had no case like this one, so this counts as unchecked.", "On 23 measured adiabatic ionisation energies of transition metals' compounds (small oxides, carbonyls, Cp compounds and three monofluorides), ωB97M-V is off by a mean of 0.22 eV (2.9%), which passes the limit of 5% that was set beforehand, as do its trends. It had no case like this one, so this counts as unchecked.", "On 36 measured adiabatic electron affinities of transition metals' compounds (mostly oxides and carbonyls, with only two halides), ωB97M-V is off by a mean of 0.20 eV (9.8%), which passes the limit of 12% that was set beforehand, as do its trends. It had no case like this one, so this counts as unchecked.", "On 14 measured vertical detachment energies (two thirds of them of metal halides' closed-shell anions), ωB97M-V is off by a mean of 0.13 eV (2.7%), but that is too few to judge. It gave no value for 1 more. Its mean signed error is -2.0%, and its largest is 0.22 eV. Its differences between related molecules are 17% off, and 5 of the 5 that are clearly not zero have the right sign. The other methods' mean errors are PBE0-D3(BJ) 11.1% on 14, r²SCAN-D4 15.0% on 14, B2GP-PLYP-D3(BJ) 5.4% on 14, CCSD(T) 1.2% on 14.", "On 16 measured thresholds of dissociative ionisation (of halomethanes, three hydrides and three carbonyls), ωB97M-V is off by a mean of 0.25 eV (2.1%), which passes the limit of 3% that was set beforehand, as do its trends. It had no case like this one, so this counts as unchecked.", "Vertical affinities and the other thresholds have no check of their own."], "check_of_the_search": "120 of these molecules, of up to 25 atoms, were drawn at random and calculated again from other starts, with twice the search. Of 63 main-group ones, 59 kept their ionisation energies and adiabatic affinity within 0.05 eV (about 0.5% of an ionisation energy), and in 1 a value changed by over 0.2 eV or only one search found the ion. Of 57 with a transition metal, 54 kept their ionisation energies and adiabatic affinity within 0.05 eV (about 0.5% of an ionisation energy), and in none a value changed by over 0.2 eV or only one search found the ion.", "check_in_a_second_code": "Psi4 1.11 repeated ωB97M-V's single points for 56 small molecules drawn at random, from its own first guess and with no search for the electronic state. Of 99 adiabatic ionisation energies and affinities, 88 agree within 0.02 eV (about 0.2% of an ionisation energy, or 1% of an affinity), and 9 differ by over 0.1 eV. In 8 of those Psi4's total energies are the higher, as they would be if it stopped in a higher state. The median difference is 0.3 meV. ", "doubts": ["Some of these results are doubtful; see the notes after them."], "ionisation": {"vertical_ionisation_energy": {"eV": {"ωB97M-V": 6.76, "PBE0-D3(BJ)": 6.37, "r²SCAN-D4": 6.24, "B2GP-PLYP-D3(BJ)": 6.65, "CCSD(T)": 6.71}, "agreement": "They agree on its sign, and span 0.52 eV (8% of ωB97M-V's).", "of_which_eV": {"spin–orbit": 0.04}}, "adiabatic_ionisation_energy": {"eV": {"ωB97M-V": 6.73, "PBE0-D3(BJ)": 6.36, "r²SCAN-D4": 6.22, "B2GP-PLYP-D3(BJ)": 6.61, "CCSD(T)": 6.69}, "agreement": "They agree on its sign, and span 0.51 eV (8% of ωB97M-V's).", "of_which_eV": {"zero-point": 0.0, "spin–orbit": 0.04}}, "the_ion's_relaxation_from_the_neutral's_structure_in_ωB97M-V_eV": -0.02, "the_orbital_that_is_emptied_in_ωB97M-V": {"percent_on": {"W 6s": 84, "W 5d": 11, "beyond the free atoms' filled and partly filled shells": 4}, "rms_radius_Å": 1.9, "without_that_electron_it_is_a": "quartet"}}, "attachment": {"vertical_electron_affinity": {"eV": {"ωB97M-V": 0.42, "PBE0-D3(BJ)": 0.5, "r²SCAN-D4": 0.53, "B2GP-PLYP-D3(BJ)": 0.42, "CCSD(T)": 0.45}, "agreement": "They agree on its sign, and span 0.11 eV (26% of ωB97M-V's).", "of_which_eV": {"spin–orbit": 0.19}}, "adiabatic_electron_affinity": {"eV": {"ωB97M-V": 0.58, "PBE0-D3(BJ)": 0.6, "r²SCAN-D4": 0.72, "B2GP-PLYP-D3(BJ)": 0.45, "CCSD(T)": 0.58}, "agreement": "They agree on its sign, and span 0.27 eV (47% of ωB97M-V's).", "of_which_eV": {"zero-point": 0.05, "spin–orbit": 0.08}}, "anion's_vertical_detachment_energy": {"eV": {"ωB97M-V": 0.86, "PBE0-D3(BJ)": 0.89, "r²SCAN-D4": 0.95, "B2GP-PLYP-D3(BJ)": 0.77, "CCSD(T)": 0.79}, "agreement": "They agree on its sign, and span 0.18 eV (21% of ωB97M-V's).", "of_which_eV": {"spin–orbit": 0.08}}, "the_ion's_relaxation_from_the_neutral's_structure_in_ωB97M-V_eV": -0.22, "the_extra_electron's_orbital_in_the_relaxed_anion_in_ωB97M-V": {"percent_on": {"W 5d": 49, "N 2p": 13, "N 2s": 4, "beyond the free atoms' filled and partly filled shells": 27}, "rms_radius_Å": 2.1, "without_that_electron_it_is_a": "triplet"}}, "breaking": {"a_threshold_is": "The least energy that an electron has to bring, for two parts at rest in their lowest forms. An ion can appear later than that, since no barrier or rate of breaking is calculated, and attachment happens only at the molecule's resonances, which aren't calculated either. A negative threshold means that the step gives out energy. To break a bond into neutrals or an ion pair, an electron usually has to excite the molecule first, which can take several eV more than the energy given. Only the breaks that are listed were calculated, and another, such as one within a ligand or the loss of H2 or HX, may need less.", "breaks": [{"parts": [{"species": "W", "name": "tungsten atom", "spins": {"W": "septet", "W⁺": "sextet", "W⁻": "sextet"}, "in_ωB97M-V_eV": {"adiabatic ionisation energy": 7.57, "adiabatic electron affinity": 1.06}}, {"species": "NtBu", "name": "tert-butylnitrene", "spins": {"NtBu": "triplet", "NtBu⁺": "doublet", "NtBu⁻": "doublet"}, "in_ωB97M-V_eV": {"adiabatic ionisation energy, to NtBu⁺ (rearranged)": 6.0, "adiabatic electron affinity": 0.28}, "notes": ["NtBu⁺ has 1 stretched or broken C–C bond (2.60 Å) and 1 new C–N contact at a bonding distance (1.42 Å)."]}], "thresholds": [{"bond dissociation energy at 0 K": "W(NtBu) → W + NtBu", "eV": {"ωB97M-V": 5.36, "PBE0-D3(BJ)": 4.97, "r²SCAN-D4": 4.88, "B2GP-PLYP-D3(BJ)": 5.82, "CCSD(T)": 5.57}, "agreement": "They agree on its sign, and span 0.94 eV (18% of ωB97M-V's).", "of_which_eV": {"zero-point": -0.1, "spin–orbit": 0.16}}, {"dissociative ionisation": "e⁻ + W(NtBu) → W⁺ + NtBu + 2 e⁻", "eV": {"ωB97M-V": 12.94, "PBE0-D3(BJ)": 12.78, "r²SCAN-D4": 12.8, "B2GP-PLYP-D3(BJ)": 13.35, "CCSD(T)": 13.21}, "agreement": "They agree on its sign, and span 0.57 eV (4% of ωB97M-V's).", "of_which_eV": {"zero-point": -0.1, "spin–orbit": -0.14}, "dissociation_energy_of_W(NtBu)⁺_into_these_in_ωB97M-V_eV": 6.2}, {"dissociative ionisation": "e⁻ + W(NtBu) → W + NtBu⁺ (rearranged) + 2 e⁻", "eV": {"ωB97M-V": 11.37, "PBE0-D3(BJ)": 10.89, "r²SCAN-D4": 10.78, "B2GP-PLYP-D3(BJ)": 11.83, "CCSD(T)": 11.72}, "agreement": "They agree on its sign, and span 1.05 eV (9% of ωB97M-V's).", "of_which_eV": {"zero-point": -0.1, "spin–orbit": 0.16}, "dissociation_energy_of_W(NtBu)⁺_into_these_in_ωB97M-V_eV": 4.63}, {"dissociative attachment": "e⁻ + W(NtBu) → W⁻ + NtBu", "eV": {"ωB97M-V": 4.3, "PBE0-D3(BJ)": 4.21, "r²SCAN-D4": 4.19, "B2GP-PLYP-D3(BJ)": 4.81, "CCSD(T)": 4.47}, "agreement": "They agree on its sign, and span 0.62 eV (14% of ωB97M-V's).", "of_which_eV": {"zero-point": -0.1, "spin–orbit": 0.14}, "dissociation_energy_of_W(NtBu)⁻_into_these_in_ωB97M-V_eV": 4.88}, {"dissociative attachment": "e⁻ + W(NtBu) → W + NtBu⁻", "eV": {"ωB97M-V": 5.08, "PBE0-D3(BJ)": 4.77, "r²SCAN-D4": 4.6, "B2GP-PLYP-D3(BJ)": 5.58, "CCSD(T)": 5.25}, "agreement": "They agree on its sign, and span 0.98 eV (19% of ωB97M-V's).", "of_which_eV": {"zero-point": -0.18, "spin–orbit": 0.16}, "dissociation_energy_of_W(NtBu)⁻_into_these_in_ωB97M-V_eV": 5.67}, {"ion pair": "e⁻ + W(NtBu) → W⁻ + NtBu⁺ (rearranged) + e⁻", "eV": {"ωB97M-V": 10.3, "PBE0-D3(BJ)": 10.13, "r²SCAN-D4": 10.09, "B2GP-PLYP-D3(BJ)": 10.82, "CCSD(T)": 10.62}, "agreement": "They agree on its sign, and span 0.73 eV (7% of ωB97M-V's).", "of_which_eV": {"zero-point": -0.1, "spin–orbit": 0.14}}]}], "notes": ["In ωB97M-V the lowest dissociative ionisation here is e⁻ + W(NtBu) → W + NtBu⁺ (rearranged) + 2 e⁻, at 11.37 eV. It's the lowest in the other methods too.", "Of the thresholds given, the lowest whose ion keeps its own bonds is e⁻ + W(NtBu) → W⁺ + NtBu + 2 e⁻, at 12.94 eV.", "In ωB97M-V the lowest dissociative attachment here is e⁻ + W(NtBu) → W⁻ + NtBu, at 4.30 eV. It's the lowest in the other methods too."]}, "structures": [{"species": "W(NtBu)", "spin": "triplet", "⟨S²⟩_in_ωB97M-V": 2.09, "spins_relaxed": ["singlet", "triplet", "quintet"], "electronic_energies_of_other_low_spins_over_this_one_eV": {"singlet": {"ωB97M-V": 0.41, "PBE0-D3(BJ)": 0.32, "r²SCAN-D4": 0.0, "B2GP-PLYP-D3(BJ)": 0.2, "note": "This is a mixture of spins (⟨S²⟩ is 1.00 in ωB97M-V), so the pure singlet's gap may differ much. It's probably about twice as large."}}, "starts_relaxed": {"by the learned potential": 58, "by DFT": 3}, "in_ωB97X-D3(BJ)": {"parts": [{"part": "W", "count": 1, "Hirshfeld_charge_e": 0.1, "Hirshfeld_spin": 2.1}, {"part": "NtBu", "count": 1, "distances_Å": {"W–N": 1.688}, "Hirshfeld_charge_e": -0.11, "Hirshfeld_spin": -0.1}], "zero_point_energy_eV": 3.461, "atoms_Å": "W 0.000 0.000 0.000; C -1.405 3.627 0.199; C -1.218 2.706 -1.013; C -2.565 2.403 -1.680; C -0.237 3.321 -2.019; N -0.657 1.457 -0.545; H -1.831 4.592 -0.118; H -0.439 3.814 0.692; H -2.084 3.166 0.932; H -3.024 3.333 -2.050; H -3.253 1.933 -0.961; H -2.428 1.715 -2.528; H -0.083 2.641 -2.870; H 0.737 3.506 -1.542; H -0.632 4.277 -2.398"}}, {"species": "W(NtBu)⁺", "spin": "quartet", "⟨S²⟩_in_ωB97M-V": 3.81, "spins_relaxed": ["doublet", "quartet"], "electronic_energies_of_other_low_spins_over_this_one_eV": {"doublet": {"ωB97M-V": 0.44, "PBE0-D3(BJ)": 0.62, "r²SCAN-D4": 0.45, "B2GP-PLYP-D3(BJ)": 0.36, "note": "This is a mixture of spins (⟨S²⟩ is 1.53 in ωB97M-V), so the pure doublet's gap may differ much."}}, "starts_relaxed": {"by the learned potential": 28, "by DFT": 4}, "in_ωB97X-D3(BJ)": {"parts": [{"part": "W", "count": 1, "Hirshfeld_charge_e": 0.84, "Hirshfeld_spin": 3.16}, {"part": "NtBu", "count": 1, "distances_Å": {"W–N": 1.675}, "Hirshfeld_charge_e": 0.16, "Hirshfeld_spin": -0.15}], "zero_point_energy_eV": 3.463, "atoms_Å": "W 0.000 0.000 0.000; C 2.575 2.005 -2.094; C 1.492 2.518 -1.139; C 0.446 3.369 -1.868; C 2.095 3.261 0.058; N 0.795 1.343 -0.608; H 3.119 2.864 -2.513; H 2.132 1.440 -2.928; H 3.297 1.364 -1.567; H 0.937 4.263 -2.281; H -0.008 2.811 -2.701; H -0.346 3.698 -1.180; H 1.311 3.590 0.756; H 2.628 4.152 -0.305; H 2.814 2.627 0.597"}}, {"species": "W(NtBu)⁻", "spin": "quartet", "⟨S²⟩_in_ωB97M-V": 3.83, "spins_relaxed": ["doublet", "quartet", "sextet"], "electronic_energies_of_other_low_spins_over_this_one_eV": {"doublet": {"ωB97M-V": 0.39, "PBE0-D3(BJ)": 0.3, "r²SCAN-D4": 0.34, "B2GP-PLYP-D3(BJ)": 0.18, "note": "This is a mixture of spins (⟨S²⟩ is 1.77 in ωB97M-V), so the pure doublet's gap may differ much."}}, "starts_relaxed": {"by the learned potential": 42, "by DFT": 6}, "in_ωB97X-D3(BJ)": {"parts": [{"part": "W", "count": 1, "Hirshfeld_charge_e": -0.51, "Hirshfeld_spin": 2.99}, {"part": "NtBu", "count": 1, "distances_Å": {"W–N": 1.762}, "Hirshfeld_charge_e": -0.49, "Hirshfeld_spin": 0.01}], "zero_point_energy_eV": 3.412, "atoms_Å": "W 0.000 0.000 0.000; C 1.362 2.162 -2.539; C 1.114 2.685 -1.113; C 0.112 3.852 -1.160; C 2.440 3.169 -0.504; N 0.572 1.645 -0.273; H 1.779 2.949 -3.195; H 0.418 1.796 -2.973; H 2.063 1.313 -2.508; H -0.084 4.218 -0.140; H 0.493 4.688 -1.775; H -0.844 3.504 -1.583; H 2.271 3.529 0.524; H 2.887 3.986 -1.101; H 3.155 2.332 -0.454"}}], "notes_on_the_results": {"doubts": ["ωB97M-V is 0.35 eV from CCSD(T) for e⁻ + W(NtBu) → W + NtBu⁺ (rearranged) + 2 e⁻, so the main value is unsure.", "CCSD(T) is unsure, since its triples move it by 0.84 eV for e⁻ + W(NtBu) → W⁺ + NtBu + 2 e⁻ (and over 0.6 eV for 2 more thresholds).", "In the reference determinant of B2GP-PLYP-D3(BJ), W(NtBu) is a mixture of spins (⟨S²⟩ is 2.31, against 2.00 for a pure triplet), which makes B2GP-PLYP-D3(BJ) less sure.", "The quintet of W lies too close to its septet to be sure of its spin.", "In the reference determinant of CCSD(T), W(NtBu) at the anion's structure is a mixture of spins (⟨S²⟩ is 2.23, against 2.00 for a pure triplet), which makes CCSD(T) and B2GP-PLYP-D3(BJ) less sure."]}, "run_times": ["search over shapes, conformers and spins, with the learned potential OrbMol-v2, 2 runs (14 to 15 atoms): 24 to 37 s each on 4 vCPUs (AMD EPYC).", "ωB97X-D3(BJ) relaxations of a neutral species, with its vibrations, and its single points in four functionals and with spin–orbit coupling, and its ions at that structure, its Hartree–Fock orbitals and its dipole in small fields, in PySCF (15 atoms): 1,239 s on 8 vCPUs (AMD EPYC).", "CCSD(T) in a quadruple-zeta basis, in PySCF, 6 runs (15 atoms): 3,060 to 5,170 s each on 16 vCPUs (AMD EPYC, Intel Xeon).", "search over the ions' shapes, conformers and spins, with the learned potential OrbMol-v2, 2 runs (14 to 15 atoms): 76 to 147 s each on 4 vCPUs (AMD EPYC).", "ωB97X-D3(BJ) relaxations of a cation, with its vibrations, and its single points in four functionals and with spin–orbit coupling, in PySCF (15 atoms): 850 s on 8 vCPUs (AMD EPYC).", "ωB97X-D3(BJ) relaxations of an anion, with its vibrations, and its single points in four functionals and with spin–orbit coupling, in PySCF (15 atoms): 2,000 s on 8 vCPUs (AMD EPYC).", "ωB97X-D3(BJ) relaxations of a neutral species, with its vibrations, and its single points in four functionals and with spin–orbit coupling, and its ions at that structure, its Hartree–Fock orbitals and its dipole in small fields, in PySCF, 2 runs (1 to 14 atoms): 130 to 732 s each on 4 vCPUs (AMD EPYC).", "CCSD(T) in a quadruple-zeta basis, in PySCF, 3 runs (1 atoms): 53 to 64 s each on 4 vCPUs (AMD EPYC).", "ωB97X-D3(BJ) relaxations of a cation, with its vibrations, and its single points in four functionals and with spin–orbit coupling, in PySCF, 2 runs (1 to 14 atoms): 51 to 588 s each on 4 vCPUs (AMD EPYC, Intel Xeon).", "ωB97X-D3(BJ) relaxations of an anion, with its vibrations, and its single points in four functionals and with spin–orbit coupling, in PySCF, 2 runs (1 to 14 atoms): 90 to 656 s each on 4 vCPUs (AMD EPYC).", "CCSD(T) in a quadruple-zeta basis, in PySCF, 6 runs (14 atoms): 559 to 909 s each on 8 vCPUs (AMD EPYC, Intel Xeon)."]}